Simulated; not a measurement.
{"material": "amorphous Si₀.₆B₀.₄O₀.₇₂N₀.₇₂ on GaN", "family": "amorphous insulators on GaN and silicon carbide", "design": {"channel": "GaN", "host": "Si", "guest": "B", "share": 0.4, "nitrogen": 0.5}, "what": "one cell of amorphous Si₀.₆B₀.₄O₀.₇₂N₀.₇₂", "formula": "B22N40O39Si33", "method": "Quenched from the melt with the learned potential PET-MAD, which also gave the vibrations, and relaxed with its cell in r²SCAN (our DFT code). The gap with vibrations is from one snapshot, so its difference from the gap at rest is noisy. A gap is at Γ. It passes over one filled level for every 20 anions, and up to as many empty ones that are spread over fewer than ten atoms. The optical permittivity is from r²SCAN in VASP.", "check_against_measurements": {"summary": "Barriers for holes were compared with 18 photoemission values from three groups, mostly of simple oxides on GaN. A change of insulator within one group's values was 0.63 eV off, against 1.03 eV for predicting no change, but among the metal oxides alone it was hardly better than predicting no change. Barriers for electrons failed the same check (1.6 eV off, no better than no change), and oxynitrides, the interface's own dipole and the other properties are unchecked.", "properties": {"barrier for holes": {"bar": "missed, with an error in a change of 0.63 eV, where 0.5 was allowed and predicting no change gives 1.03", "least_change_taken_as_resolved": "0.65 eV"}}, "failed": {"barrier for electrons": "an error in a change of 1.63 eV, against a bar of 0.50 and 1.60 for predicting no change"}}, "known_limit": "Against 12 measured cases on GaN and SiC, ten of this method's conduction edges were within about 0.8 eV, as often high as low. MgO's was about 3 eV too low, and that of an oxide of Al and Ti 1.5 eV too high. So a change in the barrier for electrons between insulators was no better than predicting none.", "caveats": ["By our own rule, a cell is partly crystallised if its cations' strongest Bragg peak is over half a perfect crystal's. Glassy ones have 0.15 to 0.4 of it, and some lie between.", "The hybrid's gaps of these glasses can miss those of real films by about 2 eV either way. Silica's is 9.9 eV against a measured 8.9 (Afanas'ev and Stesmans, 2000), and MgO's barriers on GaN are 2.3 eV for holes and 0.1 for electrons, against a measured 1.2 and 2.8 (Supardan and colleagues, 2019)."], "quench_ps": 13.8, "partly_crystallised": false, "density_g_cm3": 2.119, "optical_permittivity_zz": 2.622, "gap_ev": {"r2scan": 4.109, "hse06": 5.02, "dielectric_dependent_pbe0": 7.002, "dielectric_dependent_pbe0_with_vibrations": 6.776}, "cations": {"B": {"anions_around": 2.955, "median_bond_angstrom": 1.439}, "Si": {"anions_around": 4.0, "median_bond_angstrom": 1.69}}, "largest_force_left_ev_angstrom": 0.038, "structure_from_learned_potential": {"lattice_angstrom": [[12.28, 0.0, 0.0], [0.0, 12.28, 0.0], [0.0, 0.0, 12.28]], "sites_fractional": [["Si", 0.1388, 0.8372, 0.1233], ["Si", 0.5985, 0.0479, 0.5983], ["N", 0.9786, 0.9456, 0.6948], ["N", 0.0879, 0.9235, 0.5425], ["O", 0.139, 0.3257, 0.6115], ["N", 0.7613, 0.5002, 0.7245], ["Si", 0.1416, 0.3857, 0.4868], ["Si", 0.8911, 0.0065, 0.7829], ["B", 0.7389, 0.1236, 0.9992], ["O", 0.9389, 0.0014, 0.9044], ["O", 0.3439, 0.1544, 0.8737], ["B", 0.0793, 0.2086, 0.2295], ["O", 0.1153, 0.1309, 0.5278], ["Si", 0.9392, 0.7944, 0.2513], ["O", 0.4383, 0.78, 0.9251], ["O", 0.1828, 0.8056, 0.698], ["Si", 0.9773, 0.334, 0.3182], ["N", 0.0128, 0.3564, 0.4525], ["B", 0.8064, 0.0731, 0.4824], ["N", 0.3094, 0.3955, 0.2742], ["N", 0.4795, 0.428, 0.7326], ["O", 0.614, 0.2072, 0.3439], ["N", 0.8991, 0.0005, 0.5029], ["B", 0.9023, 0.1174, 0.3272], ["N", 0.5544, 0.9053, 0.8269], ["O", 0.6637, 0.0666, 0.9381], ["N", 0.2205, 0.9539, 0.1233], ["Si", 0.1476, 0.0636, 0.0777], ["Si", 0.3854, 0.5105, 0.2367], ["O", 0.3541, 0.431, 0.9207], ["O", 0.8934, 0.2576, 0.616], ["Si", 0.2186, 0.3237, 0.7239], ["B", 0.8789, 0.2448, 0.7263], ["N", 0.1061, 0.5193, 0.297], ["N", 0.1986, 0.5123, 0.5009], ["B", 0.239, 0.1824, 0.8906], ["Si", 0.1771, 0.4224, 0.2185], ["B", 0.951, 0.7352, 0.4729], ["Si", 0.2151, 0.5539, 0.635], ["N", 0.3107, 0.608, 0.2984], ["O", 0.3934, 0.527, 0.1059], ["O", 0.7748, 0.9423, 0.7942], ["Si", 0.169, 0.0155, 0.4852], ["B", 0.2827, 0.7561, 0.6842], ["O", 0.8906, 0.0011, 0.3015], ["Si", 0.0627, 0.8352, 0.6468], ["B", 0.4117, 0.7247, 0.8303], ["B", 0.6957, 0.503, 0.6469], ["N", 0.9761, 0.2123, 0.9597], ["Si", 0.9182, 0.5465, 0.9694], ["N", 0.8094, 0.0659, 0.0806], ["Si", 0.9325, 0.0817, 0.0078], ["Si", 0.6589, 0.9975, 0.8243], ["B", 0.7967, 0.4395, 0.3799], ["O", 0.803, 0.3797, 0.4747], ["B", 0.536, 0.4485, 0.6488], ["N", 0.8868, 0.4421, 0.3023], ["O", 0.1643, 0.9896, 0.3585], ["O", 0.5448, 0.3647, 0.4335], ["O", 0.5012, 0.1397, 0.582], ["O", 0.1117, 0.7912, 0.9959], ["O", 0.5108, 0.514, 0.2763], ["O", 0.9226, 0.5375, 0.8381], ["Si", 0.3793, 0.4864, 0.8024], ["N", 0.6803, 0.6397, 0.1823], ["Si", 0.7929, 0.9683, 0.1871], ["Si", 0.6326, 0.0769, 0.3657], ["B", 0.9831, 0.9732, 0.5809], ["B", 0.6187, 0.4427, 0.4579], ["N", 0.2628, 0.4576, 0.7252], ["O", 0.2388, 0.6035, 0.9619], ["Si", 0.2233, 0.0226, 0.2461], ["B", 0.2354, 0.691, 0.2573], ["N", 0.163, 0.1291, 0.9596], ["O", 0.0369, 0.585, 0.0191], ["N", 0.2343, 0.2953, 0.4332], ["O", 0.6416, 0.0775, 0.7188], ["N", 0.1674, 0.2649, 0.8396], ["O", 0.2034, 0.441, 0.09], ["Si", 0.8729, 0.3073, 0.9334], ["O", 0.4, 0.9748, 0.9293], ["N", 0.3892, 0.0232, 0.7342], ["N", 0.6916, 0.0559, 0.4954], ["O", 0.1744, 0.7172, 0.3558], ["Si", 0.4664, 0.9048, 0.7158], ["Si", 0.9674, 0.5617, 0.3153], ["B", 0.5275, 0.27, 0.3782], ["Si", 0.198, 0.5872, 0.3822], ["O", 0.8335, 0.635, 0.0249], ["O", 0.6892, 0.0141, 0.2628], ["N", 0.9713, 0.1929, 0.2826], ["O", 0.2943, 0.6595, 0.63], ["Si", 0.2987, 0.5002, 0.0185], ["O", 0.8855, 0.4189, 0.0052], ["O", 0.0203, 0.0335, 0.0877], ["B", 0.8736, 0.4657, 0.7563], ["N", 0.2992, 0.2251, 0.6563], ["Si", 0.6342, 0.5545, 0.2657], ["N", 0.3849, 0.7945, 0.7343], ["N", 0.2041, 0.7128, 0.1496], ["Si", 0.1421, 0.6653, 0.0289], ["O", 0.8701, 0.1353, 0.7574], ["N", 0.922, 0.8207, 0.3939], ["N", 0.8749, 0.3379, 0.7974], ["N", 0.4159, 0.2342, 0.3664], ["O", 0.4058, 0.615, 0.8247], ["Si", 0.9875, 0.5979, 0.5936], ["N", 0.3087, 0.0772, 0.5051], ["Si", 0.2229, 0.2075, 0.5404], ["O", 0.7668, 0.2285, 0.9715], ["Si", 0.3972, 0.0961, 0.3873], ["B", 0.9068, 0.9329, 0.4049], ["N", 0.1657, 0.1391, 0.1955], ["N", 0.9137, 0.6579, 0.2326], ["Si", 0.8026, 0.6856, 0.1456], ["O", 0.5117, 0.0308, 0.3934], ["O", 0.098, 0.5975, 0.6698], ["N", 0.0456, 0.8581, 0.2129], ["N", 0.6912, 0.491, 0.3739], ["N", 0.9348, 0.4763, 0.6372], ["N", 0.8177, 0.8329, 0.1761], ["O", 0.3476, 0.0403, 0.281], ["O", 0.5365, 0.928, 0.6053], ["O", 0.8271, 0.1503, 0.4028], ["N", 0.9667, 0.6179, 0.4484], ["B", 0.3771, 0.0503, 0.8488], ["B", 0.4665, 0.8868, 0.9055], ["N", 0.0844, 0.3245, 0.2293], ["Si", 0.3806, 0.1169, 0.6328], ["B", 0.3222, 0.3107, 0.3564], ["B", 0.0857, 0.2111, 0.919], ["N", 0.6114, 0.481, 0.5707], ["Si", 0.913, 0.3711, 0.5514], ["N", 0.9721, 0.7411, 0.5925]]}, "structure_after_r2scan": {"lattice_angstrom": [[12.546, -0.025, 0.187], [-0.025, 12.068, -0.099], [0.187, -0.099, 12.16]], "sites_fractional": [["Si", 0.1377, 0.8352, 0.1165], ["Si", 0.5966, 0.0535, 0.6057], ["N", 0.9735, 0.9475, 0.6985], ["N", 0.0847, 0.9287, 0.5451], ["O", 0.1378, 0.3284, 0.6115], ["N", 0.76, 0.4979, 0.7253], ["Si", 0.142, 0.386, 0.4857], ["Si", 0.8836, 0.0049, 0.7886], ["B", 0.7413, 0.1226, 0.0077], ["O", 0.9317, 0.9992, 0.9092], ["O", 0.3386, 0.1625, 0.875], ["B", 0.0837, 0.2037, 0.2357], ["O", 0.12, 0.1323, 0.5139], ["Si", 0.9426, 0.7948, 0.254], ["O", 0.4315, 0.7806, 0.9266], ["O", 0.1806, 0.8146, 0.7028], ["Si", 0.9815, 0.3333, 0.3186], ["N", 0.0158, 0.3568, 0.4529], ["B", 0.804, 0.0789, 0.4885], ["N", 0.3112, 0.3943, 0.2673], ["N", 0.4767, 0.4151, 0.7256], ["O", 0.6123, 0.2108, 0.3484], ["N", 0.8964, 0.005, 0.5079], ["B", 0.9023, 0.1174, 0.3315], ["N", 0.5479, 0.9101, 0.8317], ["O", 0.665, 0.0653, 0.9494], ["N", 0.2198, 0.9514, 0.1149], ["Si", 0.1468, 0.0654, 0.0808], ["Si", 0.3869, 0.5114, 0.2296], ["O", 0.3546, 0.4252, 0.9127], ["O", 0.89, 0.2545, 0.615], ["Si", 0.215, 0.3264, 0.7215], ["B", 0.8751, 0.244, 0.7272], ["N", 0.1083, 0.5183, 0.2953], ["N", 0.1982, 0.5157, 0.4978], ["B", 0.2351, 0.1892, 0.8922], ["Si", 0.1807, 0.4198, 0.2157], ["B", 0.9565, 0.7353, 0.4768], ["Si", 0.2151, 0.5569, 0.6338], ["N", 0.3095, 0.6103, 0.2912], ["O", 0.3933, 0.5279, 0.0973], ["O", 0.768, 0.9422, 0.7973], ["Si", 0.1709, 0.011, 0.4805], ["B", 0.279, 0.7635, 0.6877], ["O", 0.8894, 0.0001, 0.3054], ["Si", 0.0626, 0.8405, 0.6512], ["B", 0.4083, 0.7244, 0.83], ["B", 0.7001, 0.494, 0.6447], ["N", 0.9746, 0.2148, 0.9597], ["Si", 0.9203, 0.5487, 0.9686], ["N", 0.8112, 0.0668, 0.0879], ["Si", 0.9327, 0.0844, 0.0124], ["Si", 0.6545, 0.9998, 0.831], ["B", 0.7987, 0.4354, 0.3776], ["O", 0.8076, 0.3819, 0.4754], ["B", 0.5384, 0.4383, 0.6445], ["N", 0.891, 0.4389, 0.3008], ["O", 0.1784, 0.9705, 0.356], ["O", 0.5322, 0.3712, 0.43], ["O", 0.5, 0.1438, 0.5863], ["O", 0.1141, 0.7873, 0.9882], ["O", 0.5103, 0.5153, 0.2672], ["O", 0.9179, 0.5423, 0.8368], ["Si", 0.3804, 0.483, 0.7939], ["N", 0.6875, 0.6357, 0.1848], ["Si", 0.7952, 0.9682, 0.1937], ["Si", 0.633, 0.0796, 0.3717], ["B", 0.979, 0.977, 0.5844], ["B", 0.6168, 0.4372, 0.454], ["N", 0.265, 0.4602, 0.7203], ["O", 0.2404, 0.5989, 0.9531], ["Si", 0.2309, 0.0148, 0.2419], ["B", 0.2351, 0.6922, 0.2505], ["N", 0.1607, 0.1369, 0.9647], ["O", 0.0401, 0.5797, 0.0126], ["N", 0.2373, 0.2971, 0.4297], ["O", 0.6376, 0.0833, 0.7273], ["N", 0.1638, 0.2691, 0.8398], ["O", 0.2072, 0.438, 0.0856], ["Si", 0.8723, 0.3081, 0.9354], ["O", 0.3926, 0.9802, 0.9314], ["N", 0.3854, 0.0262, 0.7352], ["N", 0.6901, 0.0612, 0.5013], ["O", 0.1751, 0.7216, 0.3514], ["Si", 0.464, 0.9078, 0.7193], ["Si", 0.9708, 0.5599, 0.3156], ["B", 0.5221, 0.2716, 0.376], ["Si", 0.1972, 0.5899, 0.3786], ["O", 0.8416, 0.6418, 0.0265], ["O", 0.6912, 0.0133, 0.2688], ["N", 0.976, 0.1894, 0.2878], ["O", 0.2893, 0.6666, 0.6284], ["Si", 0.3007, 0.4978, 0.0118], ["O", 0.8845, 0.4221, 0.008], ["O", 0.0206, 0.0412, 0.0912], ["B", 0.8706, 0.4662, 0.7566], ["N", 0.2942, 0.225, 0.6534], ["Si", 0.6348, 0.5464, 0.2618], ["N", 0.3795, 0.7984, 0.7379], ["N", 0.2014, 0.71, 0.1431], ["Si", 0.1437, 0.6605, 0.0218], ["O", 0.8636, 0.1346, 0.7612], ["N", 0.9268, 0.8212, 0.3987], ["N", 0.8725, 0.3387, 0.799], ["N", 0.4153, 0.2322, 0.3586], ["O", 0.4093, 0.6131, 0.8176], ["Si", 0.9915, 0.5964, 0.5966], ["N", 0.3112, 0.0746, 0.502], ["Si", 0.2271, 0.2055, 0.534], ["O", 0.7693, 0.2289, 0.9788], ["Si", 0.4, 0.0915, 0.3805], ["B", 0.9067, 0.9344, 0.4105], ["N", 0.1705, 0.1339, 0.2041], ["N", 0.9164, 0.6559, 0.235], ["Si", 0.8078, 0.6851, 0.1513], ["O", 0.5133, 0.0301, 0.3928], ["O", 0.0982, 0.594, 0.6734], ["N", 0.0438, 0.8602, 0.2062], ["N", 0.6905, 0.4762, 0.3659], ["N", 0.9346, 0.4759, 0.639], ["N", 0.8214, 0.831, 0.1844], ["O", 0.3537, 0.0316, 0.2735], ["O", 0.5376, 0.9303, 0.6092], ["O", 0.8253, 0.1539, 0.4053], ["N", 0.9718, 0.6168, 0.45], ["B", 0.3714, 0.0558, 0.8507], ["B", 0.4588, 0.8903, 0.9096], ["N", 0.0886, 0.3206, 0.2276], ["Si", 0.3789, 0.1183, 0.6319], ["B", 0.3234, 0.31, 0.3502], ["B", 0.0837, 0.2153, 0.921], ["N", 0.6179, 0.4709, 0.5695], ["Si", 0.9135, 0.3699, 0.551], ["N", 0.9784, 0.7408, 0.5968]]}, "run_times": ["r²SCAN and HSE06 on the channel's crystal in our DFT code (4 atoms): 11 s on 16 vCPUs (Intel Xeon).", "melt, quench and vibrations of the glass with PET-MAD, 6 runs (134 atoms): 2,565 to 3,136 s each on 4 vCPUs (AMD EPYC).", "r²SCAN relaxation of the glass in our DFT code, 6 runs (134 atoms): 119 to 272 s each on 16 vCPUs (AMD EPYC).", "levels of the glass in our DFT code, once with HSE06 and twice with dielectric-dependent PBE0, 6 runs (134 atoms): 158 to 208 s each on 16 vCPUs (AMD EPYC).", "melt and quench of the insulator on the channel with PET-MAD, 10 runs (314 atoms): 810 to 2,029 s each on 16 vCPUs (AMD EPYC, Intel Xeon).", "r²SCAN relaxation of the stack in our DFT code, 10 runs (404 atoms): 629 to 1,217 s each on 16 vCPUs (Intel Xeon)."]}